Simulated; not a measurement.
{"formula": "BaAg6Sn4", "space_group": "P-6m2", "property": "orbital make-up of the electronic states", "method": {"name": "r²SCAN, with Löwdin's projections of the states", "program": "our DFT code", "known_error": "In our tests on 61 crystals, our DFT code and VASP agreed within 0.05 eV on a centre and 1 point on a share nine times in ten, but another choice of orbitals often changes a share by 10 to 60% of itself, and typically moves a centre by 0.1 eV, or by 0.3 for an early metal's d and 0.7 for a metal's p."}, "notes": ["Our DFT code projects the states on free atoms' orbitals, made orthogonal by Löwdin's method, and our own script averages over energy, so counts and shares are approximate.", "A shell's centre is the mean energy of the middle 80% of its filled states, over all its element's atoms, and its marks are the means around their 10% and 90% points. Its count includes its share of the bonds, so a formally empty shell has one too.", "Energies are from the Fermi level, and states are counted down to −12 eV, or −17 for Ba 5p, Sn 5s and Sn 5p. A shell may have gaps between its marks, so its centre is a mean and needn't be a level. Weight in a distant band can pull a mark far out, and the centre too.", "Densities of states are of both spins, and are converged to about 5%, except beside narrow peaks and in dips. Those at the Fermi level are averaged over about 0.1 eV, so beside a steep edge they take in its tail.", "The rest of the states lies in shells that aren't named, such as most elements' outer s, or in no orbital, as between the atoms. Most metals' empty p shells aren't projected on, so their neighbours' counts and shares take in part of that weight.", "The empty d shell of Ba is projected on for the shares, and not for the counts.", "The d shell of Ba is wide enough to take in part of the neighbours' states, so its weight at the Fermi level can be too high.", "These states are calculated without spin–orbit coupling, which would split Ba 5p and Sn 5p.", "The remaining notes are on the crystal's structure and ground state.", "r²SCAN puts grey tin, the reference for Sn, about 0.1 eV per atom too far below white tin, the metal (against the real difference in Mehl et al., arXiv:2010.07168). So a metal's formation energy can be about 0.1 eV too high for each Sn atom, as our fit to measured intermetallics also finds, with a wide scatter. That changes its energy above the hull only where elemental Sn is a competing phase."], "values": {"filled_shells": {"Ba 5p": {"electrons_per_atom": 6.0, "centre_eV": -13.89, "lower_mark_eV": -14.0, "upper_mark_eV": -13.6}, "Ag 4d": {"electrons_per_atom": 9.8, "centre_eV": -5.09, "lower_mark_eV": -5.9, "upper_mark_eV": -4.2}, "Sn 5s": {"electrons_per_atom": 1.6, "centre_eV": -7.46, "lower_mark_eV": -9.7, "upper_mark_eV": -2.4}, "Sn 5p": {"electrons_per_atom": 3.2, "centre_eV": -2.86, "lower_mark_eV": -6.3, "upper_mark_eV": -0.5}}, "states_at_the_fermi_level_per_eV_per_atom": 0.42, "mean_states_per_eV_per_atom_in_ranges_from_the_fermi_level": {"−1.5 to 0 eV": 0.38, "−0.3 to 0 eV": 0.42, "0 to 0.3 eV": 0.33, "0 to 1.5 eV": 0.33}, "shares_at_the_fermi_level_percent": {"Sn 5p": 58, "Ag 4d": 10, "Ba 5d": 10, "Sn 5s": 7, "the rest": 15}, "states_at_the_fermi_level_per_eV_per_atom_of_its_element": {"Ba 5d": 0.46, "Ag 4d": 0.08, "Sn 5s": 0.082, "Sn 5p": 0.68}}, "structure": {"cell": {"a": 7.948, "c": 4.664}, "sites": [["Ba", "1a", 0, 0, 0], ["Ag", "3j", 0.5416, 0.4584, 0], ["Ag", "3k", 0.2097, 0.7903, 0.5], ["Sn", "1c", "1/3", "2/3", 0], ["Sn", "3k", 0.8013, 0.1987, 0.5]], "relaxed_in": "r²SCAN", "starting_structure": "a calculated one from the Alexandria database"}, "ground_state": {"method": "r²SCAN", "program": "our DFT code", "energy_above_hull_meV_per_atom": 88, "magnetic_order": "none"}, "notes_on_the_results": {"notes": ["Within 1.5 eV of the Fermi level the density of states, per eV and atom and averaged over about 0.1 eV, is highest (0.45) at −0.75 eV. Within 1.5 eV of the Fermi level it is lowest (0.24) at the upper end of that range."]}, "run_times": {"this_property": ["Our DFT code, r²SCAN single point with density of states, 2 runs (11 atoms, 200 k-points, 1,400-point k-mesh for the density of states): 33 to 35 s each on 16 vCPUs (AMD EPYC).", "Of these, the runs added for the analysis of the shells (methods run: r²SCAN) used 9.3 vCPU-minutes.", "Of these, the runs added for the analysis of the Fermi level (methods run: r²SCAN) used 8.8 vCPU-minutes.", "A calculation may also rest on runs that weren't added for it."]}}